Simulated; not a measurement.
{"formula": "PbZnBP2O9", "space_group": "P-1", "property": "magnetic ground state among collinear orders", "method": {"name": "r²SCAN", "program": "dft", "known_error": "On insulators without a U in our tests, it told rightly whether a magnet has a net moment or is an antiferromagnet in 124 of 135, missed measured ordered moments by 0.4 μB on average, and gave an order to 9 of 22 that really have none. Its competing phases and elements may have used one too. Put on one zero, their energies agreed within 0.13 meV per atom in nine of ten, but about one magnetic run in fifty ended in another state."}, "notes": ["The moments are spins alone, and a site's is that within a sphere whose radius is about 0.4 of its atom's shortest bond.", "A label such as O3 counts that element's sites, in the structure's order.", "The values with spin–orbit coupling rest on a further run, with no atom moved and the spins started along c. All the others leave it out.", "Where the moments lie on non-metals, the gap in r²SCAN can be far narrower than a hybrid functional's."], "caution": "Some of these results are doubtful; see the notes after them.", "structure": {"cell": {"a": 5.245, "b": 8, "c": 8.216, "alpha": 89.66, "beta": 78.99, "gamma": 88.76}, "sites": [["Pb", "2i", 0.2451, 0.3101, 0.0861], ["Zn", "2i", 0.2204, 0.8149, 0.1962], ["B", "2i", 0.3741, 0.7403, 0.5448], ["P", "2i", 0.2717, 0.9385, 0.8156], ["P", "2i", 0.293, 0.4325, 0.7031], ["O", "2i", 0.0143, 0.0323, 0.1932], ["O", "2i", 0.0423, 0.3699, 0.8092], ["O", "2i", 0.1988, 0.8074, 0.4421], ["O", "2i", 0.2202, 0.6111, 0.6451], ["O", "2i", 0.2913, 0.7938, 0.9388], ["O", "2i", 0.3765, 0.3266, 0.5447], ["O", "2i", 0.4017, 0.0964, 0.8574], ["O", "2i", 0.4361, 0.8768, 0.6453], ["O", "2i", 0.4954, 0.5618, 0.1926]], "relaxed_in": "r²SCAN", "starting_structure": "a calculated one from the Materials Project"}, "values": {"magnetic_order": "ferromagnetic", "kind_of_order_is_decided_in_this_method": false, "net_moment_μB_per_formula_unit": 1.0, "magnetisation_T": 0.069, "site_moments_μB": {"O3": 0.58, "O4": 0.03, "O8": 0.05}, "with_spin_orbit": {"sizes_of_spin_moments_μB": {"O": {"from": 0.0, "to": 0.58}}, "net_spin_moment_μB_per_formula_unit": 1.0}, "without_it_on_the_same_k_points": {"sizes_of_spin_moments_μB": {"O": {"from": 0.0, "to": 0.58}}, "net_spin_moment_μB_per_formula_unit": 1.0}, "list_of_orders": [{"order": "spins opposed in none of the O3–O3 pairs at 3.71 Å, all at 5.39 Å and none at 7.98 Å", "energy_meV_per_magnetic_atom": -0.1}, {"order": "spins opposed in none of the O3–O3 pairs at 3.71 Å, all at 5.39 Å and all at 7.98 Å", "energy_meV_per_magnetic_atom": -0.1}, {"order": "parallel spins", "energy_meV_per_magnetic_atom": 0}, {"order": "spins opposed in none of the O3–O3 pairs at 3.71 Å, none at 5.39 Å and all at 7.98 Å", "energy_meV_per_magnetic_atom": 0.0}, {"order": "spins opposed in all of the O3–O3 pairs at 3.71 Å, all at 5.39 Å and none at 7.98 Å", "energy_meV_per_magnetic_atom": 0.1}]}, "ground_state": {"method": "r²SCAN", "program": "dft", "energy_above_hull_meV_per_atom": 90}, "notes_on_the_results": {"notes": ["By their coarse meshes of k-points, the list's energies can be several meV off.", "The lowest orders that were compared lie within 1 meV per magnetic atom of each other, so in this method the crystal would order only below about 10 K, if at all, unless other pairs of spins couple more strongly.", "The magnetic order is undecided, since the lowest states are too close to rank with confidence. One of them has opposed spins and no net moment, and the values are for another.", "No state is clearly lower than this one, of those found from 17 collinear starts. The list's distances and energies, per magnetic atom, are from rougher runs with fewer k-points, on the structure relaxed from parallel spins. With the full k-points, and relaxed only where that promised a gain, the best other state lies 0.1 meV per magnetic atom lower. That is so slight that parallel spins are shown by convention. The gap depends on the order: in r²SCAN and on the same k-points, another state, with opposed spins and no net moment, has a gap that is 0.07 eV wider. The list leaves out further states, from +0.1 up. The atoms that count as magnetic here are 1/9 of the O."]}}